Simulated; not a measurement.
{"formula": "YScAgAu", "space_group": "F-43m", "property": "Mössbauer parameters", "of": {"nucleus": "197Au"}, "method": {"name": "r²SCAN", "program": "dft", "known_error": "In our tests on ten salts, and no alloy, its splittings missed the measured ones by 0.4 mm/s on average, and by as much where they were small."}, "notes": ["The parameters are for atoms at rest. They are calculated with harder PAW data than usual. Velocities are for the γ ray of 77.3 keV.", "The line was fitted to shifts from −1.47 to +2.45 mm/s, so one outside that range may be further off.", "The values leave out spin–orbit coupling."], "structure": {"cell": {"a": 7.009}, "sites": [["Y", "4a", 0, 0, 0], ["Sc", "4b", 0.5, 0.5, 0.5], ["Ag", "4c", 0.25, 0.25, 0.25], ["Au", "4d", 0.75, 0.75, 0.75]], "relaxed_in": "r²SCAN", "starting_structure": "a calculated one from the Open Quantum Materials Database"}, "values": {"sites": {"Au": {"isomer_shift_mm_per_s": null, "quadrupole_splitting_mm_per_s": 0}}}, "ground_state": {"method": "r²SCAN", "program": "dft", "energy_above_hull_meV_per_atom": 45, "magnetic_order": "none"}, "notes_on_the_results": {"notes": ["At Au the isomer shift comes out as +5.65 mm/s.", "By Löwdin's projections, Au's d orbitals hold 9.58 electrons. These counts move charge from anions to cations, so they compare only between sites with like neighbours, and to about 0.03 electron.", "The isomer shift is against a source in Pt, from the density at the nucleus by a straight line that is fitted to the measured shifts of 12 sites. It misses those by nearly a fifth of their range, so the shift isn't given as a value."]}, "run_times": {"this_property": ["r²SCAN single point with electric field gradients, 2 runs (4 atoms, 800 eV cutoff): 34 s (17×17×17 k-mesh) and 58 s (23×23×23 k-mesh) on 4 vCPUs (AMD EPYC).", "r²SCAN single point (4 atoms, 14×14×14 k-mesh): 10 s on 4 vCPUs (AMD EPYC).", "Together these used 6.8 vCPU-minutes."]}}